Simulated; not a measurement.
{"step": "cyclo[CH2CH2CH2CHCH]* → cyclo[CH2CH2CHCHCH]* + H*", "face": "C54-TiSi₂(111)", "about": "Part of a network of reactions for the thermal atomic layer deposition of TiSi2 on itself. The slab was cut from the crystal at rev-vdW-DF2's lattice (a = 4.805, b = 8.267, c = 8.541 Å), and is 6.9 Å thick, with its lowest 42% of atoms held and Si outermost. In rev-vdW-DF2 it had the lowest surface energy of 26 endings of 9 low-index faces that aren't polar, each in its smallest cell, at chemical potentials midway between those of the film's equilibria with its two neighbouring solids. In rev-vdW-DF2's tests of this slab with Cl, CO and an adatom, a finer k-mesh than the energies' moved an energy of adsorption by up to 0.01 eV (1.1%), a wider cell (where the site was the same) by 0.006 eV (0.5%), and more held layers by 0.04 eV (3.5%), where the percentages are of those energies' mean size. The film is taken to be this form of the crystal, though it may grow in another, or be amorphous.", "method": "Plane-wave PAW DFT in our DFT code. rev-vdW-DF2 made the structures and vibrations, from starts that learned potentials proposed, and r²SCAN+rVV10, optB88-vdW and RPBE are single points on those structures. optB88-vdW is close kin to rev-vdW-DF2, so their agreement shows little, and RPBE has no dispersion, so it binds large fragments too weakly. A star marks what is adsorbed. Each fragment is alone in its cell on a clean face, where a film that grows is crowded and rough. Energies are electronic, with no zero-point energy unless they say so. The slab is Ti24Si48, with its lowest 30 atoms held, in a cell of 1.36 nm² by 25 Å, with a dipole correction. Its k-mesh is 2×2 shifted for structures and 3×3 for energies, which are extrapolated from a Gaussian smearing of 0.2 eV. Each energy had a search for lower electronic states. rev-vdW-DF2's also tested for a magnet, and the other methods have spin only where it found one. Wavenumbers are with the slab held still, so by the reduced mass the stretch of a bond to one of its atoms is too low, by up to about half where that atom is much the lighter. Reactants and products are each at their lowest found, and apart, from runs that aren't among those timed here. Free molecules and solids were relaxed in rev-vdW-DF2 too, in cells and meshes of their own, and each method has one cutoff for them and the slab. Atoms count as bonded within 1.22 times the sum of their covalent radii plus 0.1 Å, and hollows of different stacking aren't told apart.", "search": "The learned potential PET-MAD began 18 scans and 40 guesses with the bonds half made, and refined the lowest, which it also tried at 24 other places. Another learned potential climbed from 32 copies of the lowest tops. DFT tried 4 of the lowest paths, and a lower one may exist. Moves between sites and conformers are taken to be faster than the step. One calculator jumped between all these structures, which is the likely cause of any warning on its trajectory's energy.", "known_errors": ["Against 15 barriers of small molecules on Ru, Rh, Ir and NiAl, derived from measurements (three are those of functionals that match molecular beams, one of them RPBE), the mean absolute error was 0.41 eV (46% of the mean size) in rev-vdW-DF2, 0.50 (55%) in r²SCAN+rVV10, 0.35 (39%) in optB88-vdW and 0.16 (18%) in RPBE. On average rev-vdW-DF2 put the 7 from the gas 0.56 eV (77%) too low, the 5 splittings on the surface 0.29 eV (31%) too low and the 3 recombinations 0.28 eV (22%) too high. In rev-vdW-DF2, 29 differences between them of over 0.2 eV (0.87 on average) were 58% off, and 86% had the right sign. So rev-vdW-DF2 missed our pass mark (0.2 eV and 25%, with differences under 50% off and 85% right in sign). RPBE met it. Trends between faces are barely tested. No measured case had a halogen, a precursor or a large ligand, or was on Mo or a silicide.", "A random 162 steps were searched again on PET-MAD alone, about three times as hard and from another seed. In rev-vdW-DF2 its top was over 0.1 eV lower (about 14% of a typical barrier) in 24, and that much higher in 11. Only 10 of the lower ones were converged saddles that lead to the products, and those were at most 0.5 eV lower.", "As a test of the program alone, VASP made r²SCAN+rVV10 single points on the same structures for 1099 steps of smaller fragments without spin. Its barriers differed from our DFT code's by a mean 0.004 eV (0.6% of their mean size), and by at most 0.03."], "outcome": "The top is a saddle that was converged on DFT's forces, with a negative curvature along its mode. DFT relaxations from its two sides gave the structures before and after it. Those could stop at 0.05 eV/Å, so either may be a shelf and no true minimum.", "top_above_the_reactants_eV": {"rev-vdW-DF2": 1.01, "r²SCAN+rVV10": 1.07, "optB88-vdW": 1.05, "RPBE": 1.03, "range": "0.06 eV, 6% of their mean size (0.06 eV without RPBE)"}, "top_above_the_free_molecule_eV": {"rev-vdW-DF2": 0.23, "r²SCAN+rVV10": 0.2, "optB88-vdW": 0.29, "RPBE": 1.3, "range": "1.10 eV, 218% of their mean size (0.09 eV without RPBE)", "signs": "agree"}, "reaction_energy_eV": {"rev-vdW-DF2": 0.39, "r²SCAN+rVV10": 0.44, "optB88-vdW": 0.37, "RPBE": 0.37, "range": "0.07 eV, 18% of their mean size (0.07 eV without RPBE)", "signs": "agree"}, "rates": {"about": "By transition-state theory, at kT/h over the highest in free energy of the top and the two sides, with no tunnelling, diffusion or count of equivalent paths. Where two fragments meet, a constant is per site, and is to be multiplied by both coverages. The adsorbate's atoms vibrate harmonically on a rigid slab, with imaginary modes and those under 50 cm⁻¹ raised to that, which understates the entropy of what is loosely bound.", "°C": [200, 300, 400], "forward": {"rev-vdW-DF2_zero_point_change_to_the_top_eV": -0.17, "rev-vdW-DF2_prefactor_over_the_top_at_300_°C_per_s": "1.5e+13", "log10_rate_constant_per_s": {"rev-vdW-DF2": [4.2, 5.8, 7.0], "r²SCAN+rVV10": [3.5, 5.3, 6.5], "optB88-vdW": [3.7, 5.4, 6.7], "RPBE": [4.0, 5.7, 6.9], "range": [0.7, 0.5, 0.5], "range_without_RPBE": [0.7, 0.5, 0.5]}}, "backward": {"rev-vdW-DF2_zero_point_change_to_the_top_eV": -0.04, "rev-vdW-DF2_prefactor_over_the_top_at_300_°C_per_s": "3.9e+12", "log10_rate_constant_per_s": {"rev-vdW-DF2": [6.4, 7.5, 8.3], "r²SCAN+rVV10": [6.2, 7.4, 8.2], "optB88-vdW": [5.7, 6.9, 7.8], "RPBE": [5.9, 7.1, 8.0], "range": [0.7, 0.6, 0.5], "range_without_RPBE": [0.7, 0.6, 0.5]}}, "from_the_gas": {"about": "Of an ideal gas that is trapped at every collision, and then either leaves or takes this step, on 15 sites a nm².", "collisions_per_site_and_s_at_10_Pa": [9800.0, 8900.0, 8200.0], "log10_chance_per_collision": {"rev-vdW-DF2": [-6.1, -5.8, -5.5], "r²SCAN+rVV10": [-5.8, -5.5, -5.3], "optB88-vdW": [-6.7, -6.3, -5.9], "RPBE": [-17.5, -15.2, -13.5], "range": [11.7, 9.7, 8.2], "range_without_RPBE": [0.9, 0.8, 0.6]}}}, "in_rev-vdW-DF2": {"apart": {"cyclo[CH2CH2CH2CHCH]*": "C to 1 Si and 1 Ti; C to 1 Si", "cyclo[CH2CH2CHCHCH]*": "C to 1 Si", "H*": "H to 1 Si and 1 Ti"}, "along_the_path": {"before": {"eV_against_the_top_on_the_structures_mesh": -0.48, "parting_C5–H6_Å": 1.14, "bonded": "C to 1 Si; C to 1 Si and 1 Ti; H to 1 Ti"}, "top": {"eV_against_the_top_on_the_structures_mesh": 0.0, "parting_C5–H6_Å": 1.58, "bonded": "C to 1 Si; H to 1 Si and 1 Ti"}, "after": {"eV_against_the_top_on_the_structures_mesh": -0.48, "parting_C5–H6_Å": 3.13, "bonded": "C to 1 Si; H to 1 Si and 1 Ti"}}, "at_the_top": {"bonds_to_the_slab_Å": {"C1–Si(s)": [1.91], "H6–Si(s)": [1.76], "H6–Ti(s)": [1.89]}, "own_bonds_Å": {"C1–C3": 1.5, "C3–C5": 1.4, "C5–C8": 1.52, "C1–C11": 1.55, "C8–C11": 1.55}, "bader_charge_e": -0.99, "bader_charges_e": {"C1": -0.6, "C3": -0.19, "C5": -0.09, "C8": 0.04, "C11": 0.04}, "work_function_eV": {"clean": 4.68, "with_it": 4.13}, "d_band_centre_of_the_bonded_atoms_when_clean_eV": 1.13, "largest_move_of_a_slab_atom_Å": 0.43, "wavenumbers_cm-1": "681i 44 83 115 161 187 286 446 527 598 693 729 771 790 877 886 923 953 997 1024 1035 1091 1149 1195 1221 1236 1263 1301 1349 1406 1437 1448 2933 2937 2959 2982 3002 3048 3098", "structure_Å": "C1 0.00 0.00 2.03; H2 -0.94 -0.04 2.60; C3 0.50 1.38 1.73; H4 -0.14 2.26 1.66; C5 1.90 1.44 1.86; H6 2.64 1.19 0.48; H7 2.40 2.40 2.03; C8 2.41 0.20 2.57; H9 2.74 0.50 3.58; H10 3.28 -0.26 2.08; C11 1.19 -0.77 2.64; H12 1.41 -1.70 2.09; H13 0.97 -1.06 3.67; Si(s) -0.26 -0.32 0.16; Ti(s) 1.34 1.67 -0.80; Si(s) 3.33 0.17 -0.79"}}, "notes": ["In RPBE the reactant lies above the free molecule at this structure, so that method's rates here mean little.", "No barrier was sought between the gas and its adsorbed state."], "run_times": ["a search for a fragment's poses with the learned potential PET-MAD (85 atoms): 532 s on 16 vCPUs (AMD EPYC).", "a search for a step's saddles with the learned potential PET-MAD (85 atoms): 1,294 s on 16 vCPUs (AMD EPYC).", "rev-vdW-DF2 search for a saddle and its ends in our DFT code, with the learned potential PET-MAD choosing the steps, 2 runs (85 atoms): 316 to 789 s each on 16 vCPUs (AMD EPYC).", "rev-vdW-DF2 relaxation of a slab in our DFT code (72 atoms): 25 s on 16 vCPUs (AMD EPYC).", "rev-vdW-DF2 single point on a slab in our DFT code, with a search for lower electronic states, 3 runs (72 to 85 atoms): 14 to 272 s each on 16 vCPUs (AMD EPYC).", "r²SCAN+rVV10 single point on a slab in our DFT code, with a search for lower electronic states, 2 runs (72 to 85 atoms): 85 to 126 s each on 16 vCPUs (AMD EPYC).", "optB88-vdW single point on a slab in our DFT code, with a search for lower electronic states, 2 runs (72 to 85 atoms): 27 to 64 s each on 16 vCPUs (AMD EPYC).", "RPBE single point on a slab in our DFT code, with a search for lower electronic states, 2 runs (72 to 85 atoms): 19 to 32 s each on 16 vCPUs (AMD EPYC).", "searches for saddles and their ends with a learned potential, and not DFT (85 atoms): 17 s on one shared H100.", "rev-vdW-DF2 force constants of an adsorbate by finite differences in our DFT code, 3 runs (85 atoms): 269 to 480 s each on 16 vCPUs (AMD EPYC)."]}